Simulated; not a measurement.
{"formula": "Ca2EuI6", "space_group": "C2/m", "property": "band gap", "method": {"name": "HSE06, without phonons or spin–orbit coupling, but for the values that name the coupling", "program": "our DFT code", "known_error": "In our tests on three rock-salt chalcogenides of divalent europium, HSE06's gap was 1 to 1.5 eV narrower than the measured one, and we have no test on its other compounds."}, "notes": ["The least direct gap is taken within one spin.", "With divalent europium this gap depends on the code: VASP's is usually about 0.3 eV narrower than our DFT code's.", "That is with the moments along c, and is only an estimate, since a magnet's band edges may be other states in the two methods.", "Coordinates of k are in the reciprocal axes of the conventional cell.", "The remaining notes are on the crystal's structure and ground state.", "r²SCAN can make the volume of a compound of divalent Eu 5% too small.", "r²SCAN puts europium's filled 4f states too high, so the real gap may be much wider than r²SCAN's.", "r²SCAN+rVV10 can choose the wrong magnetic order, or give one to a crystal that really has none."], "caution": "The crystal's structure or ground state is in some doubt; see the notes after the results.", "values": {"band_gap_eV": 3.11, "gap_type": "indirect, but nearly direct", "valence_top_at": "Γ", "conduction_bottom_at": "zone-boundary point k = (1, 0, 0)", "least_direct_gap_eV": 3.13, "least_direct_gap_at": "zone-boundary point k = (1, 0, 0)", "band_gap_with_spin_orbit_eV": 2.87}, "structure": {"cell": {"a": 19.144, "b": 4.527, "c": 8.771, "beta": 100.16}, "sites": [["Ca", "4i", 0.3323, 0, 0.6636], ["Eu", "2a", 0, 0, 0], ["I", "4i", 0.1713, 0, 0.0896], ["I", "4i", 0.1664, 0, 0.5841], ["I", "4i", 0.4986, 0, 0.7382]], "relaxed_in": "r²SCAN+rVV10", "starting_structure": "a guess, made by putting other elements into another crystal's structure, and relaxing or resizing it with learned potentials"}, "ground_state": {"method": "r²SCAN+rVV10", "program": "our DFT code", "energy_above_hull_meV_per_atom": 7, "band_gap_eV": 1.07, "band_gap_with_spin_orbit_eV": 0.83, "magnetic_order": "ferromagnetic", "kind_of_order_is_decided_in_this_method": false}, "notes_on_the_results": {"notes": ["Both edges belong to the majority spin.", "The gap with spin–orbit coupling is HSE06's, less the 0.24 eV that the coupling takes from the gap in r²SCAN+rVV10 on this structure.", "The remaining notes are on the crystal's structure and ground state.", "The magnetic order is undecided, since the lowest states are too close to rank with confidence.", "The gap depends on the order: in r²SCAN+rVV10 and on the same k-points, another state, with opposed spins and no net moment, has a gap that is 0.09 eV wider."]}, "run_times": {"this_property": ["Our DFT code, HSE06 single point with band energies (9 atoms, 25 k-points, bands at 7 k-points, spin-polarised): 1.9 min on 16 vCPUs (Intel Xeon)."]}}